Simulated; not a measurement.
{"conductor": "Ru (hcp)", "grain_boundary": "asymmetric 41° boundary (1 0 -1 -2)/(-1 6 -5 -16)", "series": ["Asymmetric high-angle grain boundaries in Ru (hcp)"], "method_of_the_energies": "Plane-wave PAW DFT in our DFT code, at 0 K, without vibrations or spin–orbit coupling. The periodic cell has 268 atoms, and two boundaries about 15 Å apart, which an inversion makes alike. r²SCAN relaxed its atoms (to 0.015 eV/Å, on a coarser mesh, and without the program's test for saddles) and its third vector. The energies are single points on a mesh of 18 k-points in the whole zone, in a single layer along the normal, with a Gaussian smearing of 0.15 eV extrapolated to none, and with the search for lower electronic states on. Those in PBEsol and RPBE are on r²SCAN's structures, scaled evenly to each method's own bulk volume. The plane waves fade out smoothly around 450 eV in r²SCAN, 450 eV in PBEsol and 450 eV in RPBE. The boundary's energy is the excess over the perfect crystal, strained as each grain is, on the same k-points in the plane, so that much of their error cancels.", "method_of_the_resistance": "Landauer transmission at zero bias between two semi-infinite perfect crystals, from plane-wave PAW DFT in our DFT code, in r²SCAN, PBEsol and LAK (the meta-GGA of Lebeda, Aschebrock and Kümmel), all on one structure. The junction's potential comes from a slab of 400 atoms, with about 15 Å or more of each crystal, k-points that span 38 Å or more, a Gaussian smearing of 0.1 eV and no search for lower electronic states. Each crystal's potential comes from a bulk run of its own. The plane waves fade out smoothly around 450 eV in r²SCAN, 360 eV in PBEsol and 570 eV in LAK. The conductance per area, G, is averaged over the electrons' energies at 300 K, with the atoms at rest, and is summed over 50 inequivalent k-points in r²SCAN, on a fixed mesh of 12×8. With G₁ and G₂ the perfect crystals' ballistic conductances, the specific resistance is 1/G − (1/G₁ + 1/G₂)/2, a formula that takes the arriving electrons' directions to be randomised. 1 fΩ m² is 10⁻¹⁵ Ω m². The junction is one boundary of the periodic cell, cut midway to the next on each side, and not relaxed again. The program's second, refined self-consistent run was left out.", "structure_found_by": "Learned potentials only proposed the structures. 2 independent searches, and one more from their best, made 1,563 trials on the learned NEP89 and PET-MAD-XS, many with annealing, that varied the grains' slide and the boundary's number of atoms. The learned PET-MAD ranked the best. r²SCAN relaxed 5 candidates, and this is the lowest that ended soundly, as the relaxation's mesh ranked them. No larger repeat was tried, and the search kept the boundary to a layer about 10 Å thick.", "tests": "These tests began from our usual meshes, which have a single layer of k-points along the normal. We tested one randomly drawn high-angle boundary in each of nine conductors, in r²SCAN. Grains about 1.7 times as thick changed the energy by at most 3%. Outside MoSi2, they changed the resistance by 4% in Cu and by under 2% in the rest. In six, 18 Å of each crystal in place of 11, and a finer sum over k-points, each changed the resistance by under 1%. MoSi2's changed by 7% with a longer slab and by 2% with a finer sum. Searches twice as long, from other seeds, changed the energy by at most 1.9% for eight boundaries in elemental metals and eight in compounds, but two of their resistances by 5 and 9%. For one boundary each in CoAl, RhAl, IrAl, NiSi and NiSi2, 22 Å of each crystal in place of 15 changed the resistance by at most 0.4%, though a crystal's potential had strayed by up to 0.5 eV. On 15 ordered grain boundaries in 11 conductors, 25 Å of each crystal in the slab changed the resistance by at most 0.5%. As a second code, SIESTA with TBtrans repeated 21 of our smaller general boundaries and faults in PBEsol, on the same structures and by the same formula. Of those, 9 had guests, and all were drawn at random. Our DFT code's whole resistance differed from SIESTA's by a median 0.9%, and by at most 19%.", "lab_check": "This method missed its lab check. As a share of what measured polycrystals show for each boundary crossed, which is itself uncertain by up to twofold, the median resistance of three to five clean general boundaries was about 110% in Al, 30% in Cu and 30% in Ni. Against less certain measurements it was about 110% in Ag, 50% in Au and 90% in Mo. In Zn the search gave too few boundaries to compare. Earlier studies by this method missed too, as real boundaries in bulk metals resisted more than the calculated ones. These energies haven't been compared with measurements.", "geometry": {"chosen": "At random, from the boundaries with unlike planes on the two sides that fit a small periodic cell, are turned by over 15° and lie over 10° from a symmetric one. It stands for a general boundary, but isn't a draw from a real film's.", "lower grain": {"plane": "(1 0 -1 -2)", "along_x": "[-1 -4 5 -3]"}, "upper grain": {"plane": "(-1 6 -5 -16)", "along_x": "[-1 -4 5 -3]"}, "disorientation_deg": 41, "that_smallest_equivalent_rotation's_axis_from_the_boundary's_normal_deg": 90, "largest_strain_of_either_grain_in_the_plane_percent": 0.06, "r²SCAN_lattice_constants_A": [2.704, 2.704, 4.262]}, "energy_J_m2": {"r²SCAN": 2.19, "PBEsol": 2.34, "RPBE": 2.0}, "resistance": {"r²SCAN": {"specific_resistance_fOhm_m2": 0.696, "conductance_per_fOhm_m2": 0.7898, "perfect_crystal's_ballistic_conductance_per_fOhm_m2": {"lower grain": 1.74, "upper grain": 1.76}, "percent_of_channels_reflected": {"lower grain": 54.7, "upper grain": 55.2}, "percent_that_must_reflect_for_want_of_a_channel_at_the_same_wavevector_of_this_cell": {"lower grain": 3.0, "upper grain": 4.0}, "change_in_the_resistance_on_every_other_k_point_percent": 0.3}, "PBEsol": {"specific_resistance_fOhm_m2": 0.695, "conductance_per_fOhm_m2": 0.7884, "perfect_crystal's_ballistic_conductance_per_fOhm_m2": {"lower grain": 1.74, "upper grain": 1.75}, "percent_of_channels_reflected": {"lower grain": 54.6, "upper grain": 55.1}, "percent_that_must_reflect_for_want_of_a_channel_at_the_same_wavevector_of_this_cell": {"lower grain": 3.0, "upper grain": 4.0}, "change_in_the_resistance_on_every_other_k_point_percent": 0.0}, "LAK": {"specific_resistance_fOhm_m2": 0.703, "conductance_per_fOhm_m2": 0.7864, "perfect_crystal's_ballistic_conductance_per_fOhm_m2": {"lower grain": 1.75, "upper grain": 1.77}, "percent_of_channels_reflected": {"lower grain": 55.1, "upper grain": 55.6}, "percent_that_must_reflect_for_want_of_a_channel_at_the_same_wavevector_of_this_cell": {"lower grain": 3.0, "upper grain": 4.0}, "change_in_the_resistance_on_every_other_k_point_percent": 0.4}}, "its_range_across_methods_as_percent_of_their_mean": 1.2, "resistivity_that_one_such_boundary_across_a_line_every_10_nm_would_add_uOhm_cm": {"r²SCAN": 6.96, "PBEsol": 6.95, "LAK": 7.03}, "resistance_over_that_of_a_wall_that_scatters_every_electron_at_random": {"r²SCAN": 1.2, "PBEsol": 1.2, "LAK": 1.2}, "copper_by_the_same_methods": {"of": "the mean of six asymmetric high-angle grain boundaries", "specific_resistance_fOhm_m2": {"r²SCAN": 0.185, "PBEsol": 0.184, "LAK": 0.19}, "this_one's_over_that": {"r²SCAN": 3.8, "PBEsol": 3.8, "LAK": 3.7}}, "another_form_of_this_boundary": {"about": "In r²SCAN, the next form, as the relaxation's mesh ranked them.", "energy_J_m2": 2.23, "specific_resistance_fOhm_m2": 0.672}, "the_boundary": {"about": "In r²SCAN, against the perfect crystal with as many atoms. An atom is disturbed if its dozen or so nearest neighbours lie, as a root mean square, over 0.26 Å from their places on either side.", "repeat's_area_A2": 119.9, "excess_volume_A3_per_A2": 0.31, "disturbed_atoms_per_nm2": 33.4, "thickness_of_their_layer_A": 5.4, "change_in_pairs_within_3.24_A_per_nm2": {"Ru–Ru": -18.3}, "shortest_distances_A": {"Ru–Ru": {"here": 2.3, "in_the_bulk": 2.64}}, "roomiest_hole's_distance_to_its_atoms_A": {"here": 2.2, "in_the_bulk": 1.89}}, "structure": {"repeat_in_the_plane_A": [[8.3278, 0.0, 0.0], [-3.9512, 14.3978, 0.0]], "lower_crystal": {"fills_the_heights_below_A": 0.0, "vectors_A": [[-1.7541, 2.0568, 0.0], [-4.8195, -4.1137, 0.0], [-0.4412, -2.1536, 1.576]], "atoms_A": [["Ru", 5.581, 14.537, 0.525], ["Ru", 4.927, 12.202, -0.525]]}, "atoms_between_A": [["Ru", -0.55, 2.199, 0.489], ["Ru", 6.029, 4.24, 0.498], ["Ru", 4.258, 6.317, 0.511], ["Ru", 1.21, 0.136, 0.524], ["Ru", 0.756, 10.429, 0.559], ["Ru", 2.521, 8.372, 0.56], ["Ru", -0.98, 12.488, 0.561], ["Ru", 1.425, 3.879, 1.007], ["Ru", 3.192, 1.82, 1.038], ["Ru", -0.324, 5.925, 1.039], ["Ru", -2.091, 8.003, 1.057], ["Ru", 0.983, 14.16, 1.066], ["Ru", 2.741, 12.122, 1.092], ["Ru", 4.482, 10.054, 1.107], ["Ru", 2.093, 6.223, 2.071], ["Ru", 3.828, 4.155, 2.076], ["Ru", 5.613, 2.083, 2.083], ["Ru", 0.307, 8.265, 2.103], ["Ru", -1.457, 10.338, 2.126], ["Ru", 7.338, 0.044, 2.129], ["Ru", -3.195, 12.374, 2.148], ["Ru", 5.796, 5.845, 2.545], ["Ru", 0.995, 1.75, 2.555], ["Ru", -0.786, 3.767, 2.576], ["Ru", -1.245, 14.04, 2.619], ["Ru", 4.042, 7.906, 2.647], ["Ru", 2.277, 9.931, 2.659], ["Ru", 0.524, 12.024, 2.667], ["Ru", 1.603, 4.117, 3.614], ["Ru", 3.439, 1.973, 3.642], ["Ru", -0.138, 6.084, 3.654], ["Ru", 2.953, 12.243, 3.679], ["Ru", -1.903, 8.195, 3.697], ["Ru", 5.094, -0.002, 3.714], ["Ru", 4.71, 10.217, 3.83], ["Ru", 0.063, 9.844, 4.167], ["Ru", 5.363, 3.62, 4.167], ["Ru", 1.851, 7.773, 4.191], ["Ru", 3.552, 5.77, 4.214], ["Ru", -3.409, 13.939, 4.281], ["Ru", 7.132, 1.637, 4.325], ["Ru", -1.679, 11.898, 4.329], ["Ru", 1.357, 1.945, 5.012], ["Ru", 6.021, 5.94, 5.049], ["Ru", -0.639, 4.033, 5.219], ["Ru", -0.976, 14.174, 5.27], ["Ru", 2.512, 10.084, 5.309], ["Ru", 0.698, 12.151, 5.321], ["Ru", 4.195, 8.061, 5.366], ["Ru", 3.158, 3.673, 5.576], ["Ru", 2.696, 13.856, 5.577], ["Ru", -0.354, 7.652, 5.729], ["Ru", 1.419, 5.645, 5.836], ["Ru", 4.426, 11.868, 5.883], ["Ru", -2.22, 9.72, 6.027], ["Ru", 4.968, 1.603, 6.112], ["Ru", 0.333, 9.935, 6.636], ["Ru", 5.453, 4.11, 6.737], ["Ru", 0.227, 0.8, 6.742], ["Ru", 1.968, 7.98, 6.822], ["Ru", 0.905, 3.396, 7.048], ["Ru", -1.508, 12.123, 7.082], ["Ru", 5.907, 7.163, 7.125], ["Ru", 2.234, 11.62, 7.444], ["Ru", 2.804, 0.513, 7.568], ["Ru", 3.541, 5.847, 7.589], ["Ru", 6.98, 2.414, 7.892], ["Ru", 2.463, 14.199, 7.914], ["Ru", 3.342, 3.071, 7.926], ["Ru", -0.824, 5.158, 8.022], ["Ru", 4.124, 8.42, 8.247], ["Ru", 4.645, 11.002, 8.296], ["Ru", -0.34, 7.817, 8.364], ["Ru", -3.302, 13.658, 8.659], ["Ru", 0.376, 13.083, 8.795], ["Ru", -0.093, 10.524, 8.815], ["Ru", 1.073, 1.909, 9.01], ["Ru", 4.78, 1.34, 9.037], ["Ru", 1.565, 4.687, 9.128], ["Ru", 5.277, 4.07, 9.302], ["Ru", 2.044, 7.267, 9.323], ["Ru", 2.388, 9.961, 9.525], ["Ru", 5.659, 6.686, 9.533], ["Ru", -2.17, 9.321, 9.693], ["Ru", 2.81, 12.579, 9.812], ["Ru", -1.826, 11.974, 9.908], ["Ru", 7.2, 0.901, 10.071], ["Ru", 2.591, 0.219, 10.195], ["Ru", -0.672, 3.555, 10.213], ["Ru", -0.236, 6.198, 10.444], ["Ru", 3.038, 2.927, 10.48], ["Ru", 3.524, 5.566, 10.607], ["Ru", 0.206, 8.845, 10.701], ["Ru", 3.897, 8.235, 10.843], ["Ru", 0.624, 11.557, 10.981], ["Ru", 4.349, 10.868, 11.048], ["Ru", 1.062, 14.166, 11.168], ["Ru", -3.553, 13.539, 11.297], ["Ru", 5.447, 2.44, 11.372], ["Ru", 0.843, 1.806, 11.571], ["Ru", 5.903, 5.098, 11.605], ["Ru", 1.275, 4.473, 11.731], ["Ru", -1.995, 7.756, 11.819], ["Ru", 1.736, 7.108, 11.98], ["Ru", -1.577, 10.4, 12.041], ["Ru", 2.154, 9.784, 12.183], ["Ru", -1.135, 13.053, 12.296], ["Ru", 2.601, 12.438, 12.443], ["Ru", 3.254, 1.32, 12.504], ["Ru", 6.97, 0.699, 12.666], ["Ru", 3.7, 3.998, 12.75], ["Ru", -0.897, 3.361, 12.884], ["Ru", 4.132, 6.637, 12.951], ["Ru", -0.468, 6.019, 13.09], ["Ru", 4.565, 9.305, 13.161], ["Ru", -0.033, 8.669, 13.327], ["Ru", 4.999, 11.952, 13.387], ["Ru", 0.388, 11.326, 13.558], ["Ru", 1.057, 0.215, 13.646], ["Ru", 0.84, 13.984, 13.792], ["Ru", 1.505, 2.884, 13.87], ["Ru", 5.228, 2.254, 14.002], ["Ru", 1.935, 5.538, 14.081], ["Ru", 5.662, 4.907, 14.232], ["Ru", 2.369, 8.197, 14.284], ["Ru", 6.092, 7.568, 14.437], ["Ru", 2.812, 10.845, 14.529], ["Ru", -1.785, 10.213, 14.69], ["Ru", 3.249, 13.511, 14.766], ["Ru", -1.357, 12.879, 14.902], ["Ru", 7.634, 1.774, 14.992], ["Ru", 3.024, 1.143, 15.132], ["Ru", -0.264, 4.431, 15.197], ["Ru", 3.464, 3.805, 15.356]], "upper_crystal": {"fills_the_heights_above_A": 15.393, "vectors_A": [[-8.3278, 0.0, 0.0], [3.9512, -14.3978, 0.0], [0.4365, 2.658, 0.2251]], "atoms_A": [["Ru", 0.18, 7.084, 15.43], ["Ru", -0.471, 6.014, 13.105]]}}, "run_times": ["r²SCAN relaxation of the bulk, in our DFT code (2 atoms): 11 s on 16 vCPUs (AMD EPYC).", "r²SCAN relaxation of the two strained crystals, in our DFT code (2 atoms): 22 s on one H100.", "search for the boundary's low forms, on the learned potentials NEP89, PET-MAD-XS and PET-MAD, 3 runs: 2,354 to 2,533 s each on 32 vCPUs (AMD EPYC).", "r²SCAN relaxation of a form of the boundary, in our DFT code, 5 runs (266 to 286 atoms): 19 to 29 s each on one H100.", "r²SCAN single points of the grains' perfect crystals, in our DFT code, 2 runs (2 atoms): 13 to 14 s each on one H100.", "r²SCAN single point of the bicrystal, in our DFT code, 2 runs (266 to 268 atoms): 131 to 134 s each on one H100.", "PBEsol relaxation of the bulk, in our DFT code (2 atoms): 8 s on 16 vCPUs (AMD EPYC).", "PBEsol single point of the bicrystal, in our DFT code (268 atoms): 80 s on one H100.", "PBEsol single points of the grains' perfect crystals, in our DFT code (2 atoms): 16 s on one H100.", "RPBE relaxation of the bulk, in our DFT code (2 atoms): 9 s on 16 vCPUs (AMD EPYC).", "RPBE single point of the bicrystal, in our DFT code (268 atoms): 87 s on one H100.", "RPBE single points of the grains' perfect crystals, in our DFT code (2 atoms): 11 s on one H100.", "r²SCAN transmission in our DFT code, 2 runs (399 to 400 atoms): 436 to 441 s each on one H100.", "PBEsol transmission in our DFT code (400 atoms): 332 s on one H100.", "LAK transmission in our DFT code (400 atoms): 892 s on one H100."]}